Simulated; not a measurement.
{"formula": "Cs2KAu3As2", "space_group": "R-3m", "property": "orbital make-up of the electronic states", "method": {"name": "r²SCAN+rVV10, with Löwdin's projections of the states", "program": "our DFT code", "known_error": "In our tests on 61 crystals, our DFT code and VASP agreed within 0.05 eV on a centre and 1 point on a share nine times in ten, but another choice of orbitals often changes a share by 10 to 60% of itself, and typically moves a centre by 0.1 eV, or by 0.3 for an early metal's d and 0.7 for a metal's p."}, "notes": ["Our DFT code projects the states on free atoms' orbitals, made orthogonal by Löwdin's method, and our own script averages over energy, so counts and shares are approximate.", "A shell's centre is the mean energy of the middle 80% of its filled states, over all its element's atoms, and its marks are the means around their 10% and 90% points. Its count includes its share of the bonds, so a formally empty shell has one too.", "The shares of the highest filled and the lowest empty state are means over any states that are degenerate with them. Those within 0.3 eV can differ, since a flatter band nearby can outweigh that state.", "The empty d shell of Cs isn't projected on, so the other atoms' shares take in part of that weight.", "These states are calculated without spin–orbit coupling, which would split Au 5d and Cs 5p.", "The remaining notes are on the crystal's structure and ground state.", "The gap in r²SCAN+rVV10 is typically 20 to 30% too narrow, by our tests."], "caution": "Some of these results are doubtful; see the notes after them.", "values": {"filled_shells": {"Cs 5p": {"electrons_per_atom": 6.0, "centre_eV": -9.02, "lower_mark_eV": -9.6, "upper_mark_eV": -8.4}, "K 3p": {"electrons_per_atom": 6.0, "centre_eV": -15.44, "lower_mark_eV": -15.5, "upper_mark_eV": -15.4}, "Au 5d": {"electrons_per_atom": 9.7, "centre_eV": -3.46, "lower_mark_eV": -4.7, "upper_mark_eV": -2.2}, "As 4s": {"electrons_per_atom": 1.7, "centre_eV": -10.13, "lower_mark_eV": -11.2, "upper_mark_eV": -4.6}, "As 4p": {"electrons_per_atom": 4.2, "centre_eV": -1.91, "lower_mark_eV": -5.0, "upper_mark_eV": -0.3}}, "shares_within_0.3_eV_of_the_valence_band_top_percent": {"As 4p": 72, "Au 5d": 18, "the rest": 9}, "shares_within_0.3_eV_of_the_conduction_band_bottom_percent": {"As 4p": 9, "As 4s": 4, "Au 5d": 1, "the rest": 86}, "shares_of_the_highest_filled_state_percent": {"As 4p": 78, "Au 5d": 16, "the rest": 5}, "shares_of_the_lowest_empty_state_percent": {"As 4p": 22, "As 4s": 5, "the rest": 73}}, "structure": {"cell": {"a": 6.469, "c": 20.896}, "sites": [["Cs", "6c", 0, 0, 0.4129], ["K", "3a", 0, 0, 0], ["Au", "9d", 0.5, 0, 0.5], ["As", "6c", 0, 0, 0.2457]], "relaxed_in": "r²SCAN+rVV10", "starting_structure": "a calculated one, made by putting other elements into a structure from the Materials Project or the Crystallography Open Database and relaxing it with the learned potential PET-OMat"}, "ground_state": {"method": "r²SCAN+rVV10", "program": "our DFT code", "energy_above_hull_meV_per_atom": 61, "magnetic_order": "none"}, "notes_on_the_results": {"notes": ["Energies are from the valence-band top, and states are counted down to −12 eV, or −17 for Cs 5p, K 3p, As 4s and As 4p. A shell may have gaps between its marks, so its centre is a mean and needn't be a level. Weight in a distant band can pull a mark far out, and the centre too.", "The highest energy at which Cs 5p holds most of the states is −8.44 eV, and the next band begins 3.15 eV above that. The highest energy at which K 3p holds most of the states is −15.34 eV, and the next band begins 3.95 eV above that.", "The rest of the states lies in shells that aren't named, such as most elements' outer s, or in no orbital, as between the atoms. At the conduction-band bottom it is so large that the named shells are a poor description. Most metals' empty p shells aren't projected on, so their neighbours' counts and shares take in part of that weight."]}, "run_times": {"this_property": ["Our DFT code, r²SCAN+rVV10 single point with density of states (8 atoms, 5×5×5 k-mesh, 10×10×10 k-mesh for the density of states): 23 s on 16 vCPUs (Intel Xeon)."]}}